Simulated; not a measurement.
{"formula": "Ba4PtO6", "space_group": "R-3c", "property": "effective masses", "method": {"name": "r²SCAN without spin–orbit coupling or phonons, as the bare bands' conductivity masses, averaged over each edge's carriers at 300 K", "program": "The DFT code and BoltzTraP2 26.3.1", "known_error": "We have no test on the edges of a gap that may lie between d levels, whose masses depend strongly on the functional."}, "notes": ["A carrier's mass is the harmonic mean over directions.", "The distance to the next band is the least at one k-point, among the states within 0.1 eV of the edge.", "Spin–orbit coupling on its heavy atoms can change the masses markedly.", "Coordinates of k are in the reciprocal axes of the conventional cell.", "The remaining notes are on the crystal's structure and ground state.", "In our tests on compounds of Rh, Ir, Pd, Pt or Au with oxygen or a halogen, the gap in r²SCAN was typically 30 to 50% narrower than HSE06's, which may itself be too wide."], "values": {"electron_mass_mₑ": 2.2, "electron_masses_by_direction_mₑ": {"in the ab plane": 3.7, "along c": 1.2}, "electron_density_of_states_mass_mₑ": 9.0, "effective_density_of_conduction_states_at_300_K_per_cm3": 6.7e+20, "conduction_bottom_at": "near k = (0.32, 0.32, 0)", "distance_to_the_next_conduction_band_eV": 0.0, "hole_mass_mₑ": 1.6, "hole_masses_by_direction_mₑ": {"in the ab plane": 1.8, "along c": 1.3}, "hole_density_of_states_mass_mₑ": 1.5, "effective_density_of_valence_states_at_300_K_per_cm3": 4.7e+19, "valence_top_at": "Γ", "distance_to_the_next_valence_band_eV": 0.15}, "structure": {"cell": {"a": 10.244, "c": 12.706}, "sites": [["Ba", "6a", 0, 0, 0.25], ["Ba", "18e", 0.3689, 0, 0.25], ["Pt", "6b", 0, 0, 0], ["O", "36f", 0.0217, 0.1769, 0.4057]], "relaxed_in": "r²SCAN", "starting_structure": "a measured one from the Crystallography Open Database"}, "ground_state": {"method": "r²SCAN", "program": "dft", "energy_above_hull_meV_per_atom": 0, "magnetic_order": "none"}, "run_times": {"this_property": ["r²SCAN single point with band energies, 6 runs (22 atoms, 32 k-points): from 9 s (bands at 23 k-points) to 35 s (bands at 320 k-points) on 16 vCPUs (AMD EPYC), summing to 2.1 min.", "r²SCAN single point with band energies (22 atoms, 32 k-points, bands at 1 k-point): 9 s on 4 vCPUs (AMD EPYC).", "BoltzTraP2, band interpolation and Boltzmann transport (22 atoms, 11 bands, 479 irreducible k-points): 12 s on 4 vCPUs (AMD EPYC).", "Together these used 34 vCPU-minutes."]}}